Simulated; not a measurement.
{"series": "OH on the dangling bonds in a stack of Si₃N₄ on the polar faces of GaN", "what_changes": "the site", "about": "These values are gathered from the members' own records, and the series may have further members that aren't given here. A pair of members is compared in the methods that have both. The methods disagree on it if two put it in opposite orders, each by more than any stated margin, and it's otherwise too close to tell if one is within that margin. Signs are counted likewise. A percentage is null where the mean size is within the margin. Agreement between methods doesn't show that they're right.", "quantities": [{"quantity": "the binding energy against the free atoms or radicals, in eV, with the Fermi level at mid-gap in GaN", "methods_and_checks": ["Plane-wave PAW DFT, with waves that fade out about a cutoff of 510 eV and end at 561, the one k-point (¼, ¼, ¼) and 0.01 eV of Gaussian smearing. The meta-GGA r²SCAN and the screened hybrid HSE06 each relaxed all the atoms, at a fixed lattice. The learned potential PET-MAD proposed the forms. Each defect is in its lowest held charge, and a group such as OH is whole unless a note says otherwise. A layer's band edges are calculated apart, in the same functional on a k-mesh, and lined up by the potential at its inner atoms. They are the bulk material's, and lack a thin layer's confinement, though a monolayer's are those of the lone sheet. A crystal's have r²SCAN's shift from spin–orbit coupling, which nothing else has, and a glass's lie in the tails of its bands. Against 10 measured activation energies of H₂'s reaction with dangling bonds and of the H's loss, with zero-point terms, HSE06 was 0.35 eV off on average (16% of their size). That missed our marks, but beat predicting no change between like cases. The others' mean misses were: HISS 0.36 eV (17%), r²SCAN 0.39 eV (18%). At the Si and Ge of a channel, its barriers counted from H₂ in the gas were on average 0.33 eV too low (21%), and its energies to free an H atom 0.48 eV too high (18%). Some of the measured barriers count from H₂ dissolved in the oxide, which could move that first error by 0.1 eV (6%) either way. Those are all in Si, SiGe, SiC or SiO₂, and no other material's, passivant's or step's energy was checked. r²SCAN's anharmonic X–H stretches were on average 2.6% from 12 measured ones, some of them on free surfaces. That failed our check, as it did no better between like cases than predicting no change. Against 10 measured levels of dangling bonds at Si and SiC under SiO₂, HSE06 was 0.58 eV off on average (28% of the gap). That failed our check, as it did no better between like cases than predicting no change. On Si its +1/0 levels were on average 0.31 eV too low (28%), and its 0/−1 levels 0.13 eV too high (12%). On SiC those of a C adatom over a second-layer C, which may not be the measured centre, were 2.01 eV too high (62%). On the hollow site, which was tried afterwards, its +1/0 level was 0.43 eV too low (13%), and its 0/−1 level 0.92 eV too high (28%). Against 46 measured levels of main-group defects in bulk crystals, placed in the middle of such stacks' channels, HSE06 gave a value for 43, and was 0.13 eV off on average (7% of the gap). That missed our marks, but beat predicting no change between like cases. Against 24 measured levels of transition metals placed likewise, HSE06 was 0.18 eV off on average (13% of the gap). That passed our check. Against 9 measured levels in insulators, which are less surely assigned, HSE06 gave a value for 7, and was 0.54 eV off on average (8% of the insulator's calculated gap), mostly too low. That missed our marks, but beat predicting no change between like cases. Against 36 measured valence offsets at insulators, HSE06 was 0.73 eV off on average (36% of their size), mostly too low. That missed our marks, but beat predicting no change between like cases. HSE06's isotropic hyperfine couplings were a median of 22% from 9 measured ones. That missed our marks, but beat predicting no change between like cases. For Si₃N₄ on the polar faces of GaN, the HSE06 barrier for holes from amorphous Si₃N₄ into GaN, at its (0001) face, is 0.10 eV (23%) over the median of 4 laboratories' measurements, which span 1.6 eV. For Si₃N₄ on the polar faces of GaN, the HSE06 barrier for holes from GaN into amorphous Si₃N₄, at its (000-1) face, is 0.51 eV (11% of the latter layer's calculated gap) under the median of 2 laboratories' measurements. At the nitride's K centre (a dangling bond on Si with three N behind it), HSE06 had the neutral's spin on that Si, as measured, at 6 of 6 sites, and the measured negative U at 2 of 6 sites (with no value at 1). The mean of its two levels was 1.22 eV too low (27% of the gap). This is no independent check. "], "members": [{"member": "a dangling bond on Ga, backed by three N, at H159, 0.6 Å into the GaN from interface 1, the Ga face, (0001), of GaN under Si₃N₄", "note": "At mid-gap HSE06 has the charge +1 when bare, and 0 with the passivant. The stack was built round an H atom at this site, so a larger passivant may have less room than one that was there as the insulator grew.", "HSE06": 3.37, "HISS": 3.56, "r²SCAN": 3.77}, {"member": "a dangling bond on Ga, backed by three N, at H160, 0.6 Å into the GaN from interface 1, the Ga face, (0001), of GaN under Si₃N₄", "note": "At mid-gap HSE06 has the charge +1 when bare, and 0 with the passivant. The stack was built round an H atom at this site, so a larger passivant may have less room than one that was there as the insulator grew. In HSE06 the passivant isn't only a cap, as it also bonds to other atoms: in charge 0, Si201. Such a charge's energies aren't those of one bond. Bare: In HSE06's charge −1 every held start rebonded, so that the defect left the site at which it was made, or spread into the glass. A level to a charge that stayed includes that rearrangement, which needn't be undone when the carrier returns.", "HSE06": 4.3, "HISS": 4.42, "r²SCAN": 4.7}, {"member": "a dangling bond on N, backed by three Ga, at H174, 1.0 Å into the GaN from interface 2, the N face, (000-1), of GaN under Si₃N₄", "note": "At mid-gap HSE06 has the charge −1 when bare, and 0 with the passivant. The stack was built round an H atom at this site, so a larger passivant may have less room than one that was there as the insulator grew. With the passivant: In r²SCAN charge 0 lies 0.57 eV lower, by its relaxation alone, once the defect has moved to a site nearby, which isn't counted here.", "HSE06": 1.8, "HISS": 1.75, "r²SCAN": 1.72}, {"member": "a dangling bond on Si, backed by three N, at H168, 1.0 Å into the amorphous Si₃N₄ from interface 2, the N face, (000-1), of GaN under Si₃N₄", "note": "At mid-gap HSE06 has the charge +1 when bare, and 0 with the passivant. The stack was built round an H atom at this site, so a larger passivant may have less room than one that was there as the insulator grew.", "HSE06": 4.09, "HISS": 4.39, "r²SCAN": 4.47}], "agreement": {"margin": 0.05, "all methods": {"on_each_member's_sign": {"agree": 4, "disagree": 0}, "on_each_pair's_order": {"agree": 5, "disagree": 0, "too_close_to_tell": 1}}, "HISS against HSE06": {"on_each_member's_sign": {"agree": 4, "disagree": 0}, "on_each_pair's_order": {"agree": 5, "disagree": 0, "too_close_to_tell": 1}, "mean_difference": 0.14, "mean_absolute_difference_as_percent_of_the_mean_size": 4.9, "mean_absolute_difference_in_changes_between_members_as_percent_of_their_mean_size": 13.6}, "r²SCAN against HSE06": {"on_each_member's_sign": {"agree": 4, "disagree": 0}, "on_each_pair's_order": {"agree": 6, "disagree": 0}, "mean_difference": 0.275, "mean_absolute_difference_as_percent_of_the_mean_size": 9.3, "mean_absolute_difference_in_changes_between_members_as_percent_of_their_mean_size": 17.8}}}, {"quantity": "the energy that passivation takes up, in eV, with atoms exchanged with their elements and the Fermi level at mid-gap in GaN", "methods_and_checks": ["Plane-wave PAW DFT, with waves that fade out about a cutoff of 510 eV and end at 561, the one k-point (¼, ¼, ¼) and 0.01 eV of Gaussian smearing. The meta-GGA r²SCAN and the screened hybrid HSE06 each relaxed all the atoms, at a fixed lattice. The learned potential PET-MAD proposed the forms. Each defect is in its lowest held charge, and a group such as OH is whole unless a note says otherwise. A layer's band edges are calculated apart, in the same functional on a k-mesh, and lined up by the potential at its inner atoms. They are the bulk material's, and lack a thin layer's confinement, though a monolayer's are those of the lone sheet. A crystal's have r²SCAN's shift from spin–orbit coupling, which nothing else has, and a glass's lie in the tails of its bands. Against 10 measured activation energies of H₂'s reaction with dangling bonds and of the H's loss, with zero-point terms, HSE06 was 0.35 eV off on average (16% of their size). That missed our marks, but beat predicting no change between like cases. The others' mean misses were: HISS 0.36 eV (17%), r²SCAN 0.39 eV (18%). At the Si and Ge of a channel, its barriers counted from H₂ in the gas were on average 0.33 eV too low (21%), and its energies to free an H atom 0.48 eV too high (18%). Some of the measured barriers count from H₂ dissolved in the oxide, which could move that first error by 0.1 eV (6%) either way. Those are all in Si, SiGe, SiC or SiO₂, and no other material's, passivant's or step's energy was checked. r²SCAN's anharmonic X–H stretches were on average 2.6% from 12 measured ones, some of them on free surfaces. That failed our check, as it did no better between like cases than predicting no change. Against 10 measured levels of dangling bonds at Si and SiC under SiO₂, HSE06 was 0.58 eV off on average (28% of the gap). That failed our check, as it did no better between like cases than predicting no change. On Si its +1/0 levels were on average 0.31 eV too low (28%), and its 0/−1 levels 0.13 eV too high (12%). On SiC those of a C adatom over a second-layer C, which may not be the measured centre, were 2.01 eV too high (62%). On the hollow site, which was tried afterwards, its +1/0 level was 0.43 eV too low (13%), and its 0/−1 level 0.92 eV too high (28%). Against 46 measured levels of main-group defects in bulk crystals, placed in the middle of such stacks' channels, HSE06 gave a value for 43, and was 0.13 eV off on average (7% of the gap). That missed our marks, but beat predicting no change between like cases. Against 24 measured levels of transition metals placed likewise, HSE06 was 0.18 eV off on average (13% of the gap). That passed our check. Against 9 measured levels in insulators, which are less surely assigned, HSE06 gave a value for 7, and was 0.54 eV off on average (8% of the insulator's calculated gap), mostly too low. That missed our marks, but beat predicting no change between like cases. Against 36 measured valence offsets at insulators, HSE06 was 0.73 eV off on average (36% of their size), mostly too low. That missed our marks, but beat predicting no change between like cases. HSE06's isotropic hyperfine couplings were a median of 22% from 9 measured ones. That missed our marks, but beat predicting no change between like cases. For Si₃N₄ on the polar faces of GaN, the HSE06 barrier for holes from amorphous Si₃N₄ into GaN, at its (0001) face, is 0.10 eV (23%) over the median of 4 laboratories' measurements, which span 1.6 eV. For Si₃N₄ on the polar faces of GaN, the HSE06 barrier for holes from GaN into amorphous Si₃N₄, at its (000-1) face, is 0.51 eV (11% of the latter layer's calculated gap) under the median of 2 laboratories' measurements. At the nitride's K centre (a dangling bond on Si with three N behind it), HSE06 had the neutral's spin on that Si, as measured, at 6 of 6 sites, and the measured negative U at 2 of 6 sites (with no value at 1). The mean of its two levels was 1.22 eV too low (27% of the gap). This is no independent check. "], "members": [{"member": "a dangling bond on Ga, backed by three N, at H159, 0.6 Å into the GaN from interface 1, the Ga face, (0001), of GaN under Si₃N₄", "note": "At mid-gap HSE06 has the charge +1 when bare, and 0 with the passivant. The stack was built round an H atom at this site, so a larger passivant may have less room than one that was there as the insulator grew.", "HSE06": -2.98, "HISS": -3.33, "r²SCAN": -3.32}, {"member": "a dangling bond on Ga, backed by three N, at H160, 0.6 Å into the GaN from interface 1, the Ga face, (0001), of GaN under Si₃N₄", "note": "At mid-gap HSE06 has the charge +1 when bare, and 0 with the passivant. The stack was built round an H atom at this site, so a larger passivant may have less room than one that was there as the insulator grew. In HSE06 the passivant isn't only a cap, as it also bonds to other atoms: in charge 0, Si201. Such a charge's energies aren't those of one bond. Bare: In HSE06's charge −1 every held start rebonded, so that the defect left the site at which it was made, or spread into the glass. A level to a charge that stayed includes that rearrangement, which needn't be undone when the carrier returns.", "HSE06": -3.91, "HISS": -4.19, "r²SCAN": -4.25}, {"member": "a dangling bond on N, backed by three Ga, at H174, 1.0 Å into the GaN from interface 2, the N face, (000-1), of GaN under Si₃N₄", "note": "At mid-gap HSE06 has the charge −1 when bare, and 0 with the passivant. The stack was built round an H atom at this site, so a larger passivant may have less room than one that was there as the insulator grew. With the passivant: In r²SCAN charge 0 lies 0.57 eV lower, by its relaxation alone, once the defect has moved to a site nearby, which isn't counted here.", "HSE06": -1.41, "HISS": -1.52, "r²SCAN": -1.27}, {"member": "a dangling bond on Si, backed by three N, at H168, 1.0 Å into the amorphous Si₃N₄ from interface 2, the N face, (000-1), of GaN under Si₃N₄", "note": "At mid-gap HSE06 has the charge +1 when bare, and 0 with the passivant. The stack was built round an H atom at this site, so a larger passivant may have less room than one that was there as the insulator grew.", "HSE06": -3.7, "HISS": -4.17, "r²SCAN": -4.02}], "agreement": {"margin": 0.05, "all methods": {"on_each_member's_sign": {"agree": 4, "disagree": 0}, "on_each_pair's_order": {"agree": 5, "disagree": 0, "too_close_to_tell": 1}}, "HISS against HSE06": {"on_each_member's_sign": {"agree": 4, "disagree": 0}, "on_each_pair's_order": {"agree": 5, "disagree": 0, "too_close_to_tell": 1}, "mean_difference": -0.303, "mean_absolute_difference_as_percent_of_the_mean_size": 10.1, "mean_absolute_difference_in_changes_between_members_as_percent_of_their_mean_size": 14.0}, "r²SCAN against HSE06": {"on_each_member's_sign": {"agree": 4, "disagree": 0}, "on_each_pair's_order": {"agree": 6, "disagree": 0}, "mean_difference": -0.215, "mean_absolute_difference_as_percent_of_the_mean_size": 9.5, "mean_absolute_difference_in_changes_between_members_as_percent_of_their_mean_size": 17.8}}}]}